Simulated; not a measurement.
{"formula": "La9AlSn2", "space_group": "P4/mmm", "property": "relaxed structure and formation energy", "method": {"name": "r²SCAN", "program": "dft", "known_error": "On alloys and other crystals with few anions or none in our tests, it missed measured formation enthalpies by 0.05 eV per atom and volumes by 1.5% on average. Its competing phases and elements may have used any of our builds. Put on one zero, their energies agreed within 0.13 meV per atom in nine of ten, but about one magnetic run in fifty ended in another state."}, "notes": ["A learned potential took the relaxation's first steps, and DFT finished it. No distortion of lower symmetry was looked for, except any that an order of spins or orbitals brings, so the crystal may be unstable against one.", "The values with spin–orbit coupling rest on a further run, with no atom moved and the spins started along c. All the others leave it out.", "The hull is built from a list of measured and predicted phases of these elements, in the same method. Most of those were relaxed by a learned potential and then loosely by DFT, which in a few left the potential's cell as it was.", "The states at the Fermi level are averaged over about 0.1 eV.", "A label such as La1 counts that element's sites, in the structure's order.", "The formation energy is relative to double hcp La, fcc Al and grey Sn.", "Our list of phases has no other structure of this formula, so none was compared.", "r²SCAN puts grey tin, the reference for Sn, about 0.1 eV per atom too far below white tin, the metal (against the real difference in Mehl et al., arXiv:2010.07168). So a metal's formation energy can be about 0.1 eV too high for each Sn atom, as our fit to measured intermetallics also finds, with a wide scatter. That changes its energy above the hull only where elemental Sn is a competing phase."], "caution": "Some of these results are doubtful; see the notes after them.", "values": {"formation_energy_eV_per_atom": -0.444, "energy_above_hull_meV_per_atom": 13, "cohesive_energy_eV_per_atom": 4.24, "band_gap_eV": 0.0, "states_at_fermi_level_per_eV_per_atom": 1.25, "unenhanced_sommerfeld_coefficient_mJ_per_K2_per_mol_of_atoms": 2.94, "density_g_per_cm3": 6.59, "volume_Å3_per_atom": 31.82, "magnetic_order": "ferromagnetic", "kind_of_order_is_decided_in_this_method": false, "net_moment_μB_per_formula_unit": 1.66, "formation_energy_with_spin_orbit_eV_per_atom": -0.443, "band_gap_with_spin_orbit_eV": 0.0, "dimensions_of_bonding": 3, "is_polar": false, "nearest_neighbours_Å": {"La–Al": 3.53, "La–La": 3.53, "La–Sn": 3.56}, "neighbours": {"La1": "8 La at 3.53 Å and 4 Al at 3.56 Å [cuboctahedron]", "La2": "8 La (4 at 3.56 and 4 at 3.58 Å) and 4 Sn at 3.57 Å [cuboctahedron]", "La3": "4 Sn at 3.56 Å and 8 La (4 at 3.56 and 4 at 3.58 Å)", "La4": "8 La (2 at 3.53 and 6 at 3.56 Å), 2 Al at 3.53 Å and 2 Sn at 3.57 Å [cuboctahedron]", "Al": "12 La (8 at 3.53 and 4 at 3.56 Å) [cuboctahedron]", "Sn": "12 La (4 at 3.56 and 8 at 3.57 Å) [cuboctahedron]"}, "lowest_mixture_of_other_formulas": [{"formula": "La3Sn", "space_group": "Pm-3m", "share_of_atoms": 0.667, "formation_energy_eV_per_atom": -0.556, "structure_is_from": "the Materials Project"}, {"formula": "La3Al", "space_group": "P6_3/mmc", "share_of_atoms": 0.333, "formation_energy_eV_per_atom": -0.259, "structure_is_from": "the Materials Project"}], "energy_above_that_mixture_meV_per_atom": 13}, "structure": {"cell": {"a": 5.032, "c": 15.082}, "sites": [["La", "1a", 0, 0, 0], ["La", "2e", 0, 0.5, 0.5], ["La", "2g", 0, 0, 0.3315], ["La", "4i", 0, 0.5, 0.1641], ["Al", "1c", 0.5, 0.5, 0], ["Sn", "2h", 0.5, 0.5, 0.332]], "relaxed_in": "r²SCAN", "before_relaxation": {"source": "a calculated one from the Alexandria database", "space_group": "P4/mmm", "cell": {"a": 5.014, "c": 15.042}, "sites": [["La", "1a", 0, 0, 0], ["La", "2e", 0, 0.5, 0.5], ["La", "2g", 0, 0, 0.3316], ["La", "4i", 0, 0.5, 0.1642], ["Al", "1c", 0.5, 0.5, 0], ["Sn", "2h", 0.5, 0.5, 0.332]]}}, "notes_on_the_results": {"notes": ["The relaxed crystal is itself among the listed phases, one from Alexandria.", "The magnetic order is undecided, since the lowest states are too close to rank with confidence. DFT often gives a metal weak moments that the real one lacks, so this one's may not be real.", "Its states at the Fermi level have no value with spin–orbit coupling, since the ground state and the further runs with it and without it don't all have the same net moment, which may or may not be the coupling's doing."]}, "run_times": {"relaxation_and_ground_state": ["The learned potential PET-MAD, first guess at the structure, which DFT may not use (12 atoms): 9 s on 4 vCPUs (Intel Xeon).", "r²SCAN single point, 12 runs (12 atoms): from 14 s (100 k-points, light settings) to 3.3 min (100 k-points, spin-polarised, light settings) on 4 vCPUs (AMD EPYC), summing to 12 min.", "r²SCAN single point, 9 runs (spin-polarised): from 15 s (24 atoms, 50 k-points, light settings) to 44 s (24 atoms, 75 k-points, light settings) on 16 vCPUs (AMD EPYC), summing to 4.4 min.", "r²SCAN relaxation, 2 runs (12 atoms, 128 k-points, spin-polarised, 5 steps): 44 to 46 s each on 16 vCPUs (AMD EPYC).", "r²SCAN single point with band energies (12 atoms, 256 k-points, bands at 78 k-points, spin-polarised): 61 s on 16 vCPUs (AMD EPYC).", "r²SCAN single point with density of states, 2 runs (12 atoms, 50 k-points, 400-point k-mesh for the density of states, spin-polarised): 32 to 36 s each on 16 vCPUs (AMD EPYC).", "r²SCAN+SOC single point with density of states (12 atoms, 50 k-points, 400-point k-mesh for the density of states): 2.0 min on 16 vCPUs (AMD EPYC).", "Together these used 3.5 vCPU-hours."]}}